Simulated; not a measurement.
{"formula": "Zr2Cr4Ni3C3", "space_group": "C2/c", "property": "electric field gradients and quadrupole couplings", "method": {"name": "r²SCAN", "program": "our DFT code", "known_error": "In our tests on 74 crystals, none a known magnet or with a U, 83 quadrupole couplings lay typically 10% from the measured ones, but small ones can be far off, and in four salts with nearly degenerate d orbitals Fe's Mössbauer splittings were mostly 1.6 to 3 times too large."}, "notes": ["The gradients are for atoms at rest. Vzz is the tensor's principal value of largest size. A coupling is the size of eQVzz/h, for the isotope's tabulated quadrupole moment Q (Stone, IAEA, INDC(NDS)-0833, 2021). A site's number counts its element's sites in the structure's order.", "The gradients are those of the magnetic state, whose order, uneven filling of the orbitals or slight distortion can give a site a gradient or an asymmetry that the structure's symmetry forbids. Where it makes a site's atoms differ, the largest is given. An NQR line leaves out the hyperfine field of that order, which would split it.", "The remaining notes are on the crystal's structure and ground state.", "r²SCAN puts the magnetic metals Cr, Fe and Co too low in energy beside many of their compounds, so one that has been made can seem unstable, most of all where that element is among its competing phases.", "r²SCAN can give a metal moments that are too large, or that the real one lacks, and can choose the wrong order."], "caution": "Some of these results are doubtful; see the notes after them.", "structure": {"cell": {"a": 8.859, "b": 5.112, "c": 12.75, "beta": 103.75}, "sites": [["Zr", "8f", 0.04, 0.0817, 0.88], ["Cr", "8f", 0.111, 0.4081, 0.0819], ["Cr", "8f", 0.2263, 0.4208, 0.4185], ["Ni", "4e", 0, 0.4222, 0.25], ["Ni", "8f", 0.248, 0.1638, 0.2509], ["C", "4c", 0.25, 0.25, 0], ["C", "8f", 0.0862, 0.2579, 0.4999]], "relaxed_in": "r²SCAN", "starting_structure": "a calculated one from the Open Quantum Materials Database"}, "values": {"sites": {"Zr": {"Vzz_1e21_V_per_m2": 3.62, "asymmetry": 0.62, "isotope": "91Zr", "quadrupole_coupling_size_MHz": 15.4, "highest_NQR_line_MHz": 4.34}, "Cr1": {"Vzz_1e21_V_per_m2": -0.9, "asymmetry": 0.65, "Vzz_axis": "towards a neighbouring C", "isotope": "53Cr", "quadrupole_coupling_size_MHz": 3.25, "highest_NQR_line_MHz": 1.74}, "Cr2": {"Vzz_1e21_V_per_m2": -0.97, "asymmetry": 0.66, "Vzz_axis": "towards a neighbouring C", "isotope": "53Cr", "quadrupole_coupling_size_MHz": 3.5, "highest_NQR_line_MHz": 1.87}, "Ni1": {"Vzz_1e21_V_per_m2": -3.26, "asymmetry": 0.05, "isotope": "61Ni", "quadrupole_coupling_size_MHz": 12.8, "highest_NQR_line_MHz": 6.39}, "Ni2": {"Vzz_1e21_V_per_m2": -3.37, "asymmetry": 0.18, "isotope": "61Ni", "quadrupole_coupling_size_MHz": 13.2, "highest_NQR_line_MHz": 6.63}, "C1": {"Vzz_1e21_V_per_m2": 0.49, "asymmetry": 0.15}, "C2": {"Vzz_1e21_V_per_m2": 0.52, "asymmetry": 0.66}}}, "ground_state": {"method": "r²SCAN", "program": "our DFT code", "energy_above_hull_meV_per_atom": 65, "magnetic_order": "antiferromagnetic"}, "notes_on_the_results": {"notes": ["By Löwdin's projections, Cr1's d orbitals hold 5.08 electrons, and dxy + dx²−y² − (dxz + dyz)/2 − dz² is −0.05, with z along the axis of Vzz; Cr2's d orbitals hold 5.08 electrons, and dxy + dx²−y² − (dxz + dyz)/2 − dz² is −0.05, with z along the axis of Vzz. These counts move charge from anions to cations, so they compare only between sites with like neighbours, and to about 0.03 electron. A positive imbalance makes Vzz more positive, but uneven p orbitals, which aren't counted, often outweigh it.", "The gradient at Ni1 and Ni2 is less sure than the known error says. In our repeats of gradients over 0.3 × 10²¹ V/m² that passed our other checks, our DFT code's and VASP's sizes differed by over a quarter at 17 of 48 sites of Ni and 12 of 44 of Ir, against 4% of all others.", "At Zr, Ni1, Ni2, C1 and C2, a coarser mesh of k-points may change the gradient by up to a quarter, or by 0.04 × 10²¹ V/m² where it is small."]}, "run_times": {"this_property": ["Our DFT code, r²SCAN single point with electric field gradients, 2 runs (24 atoms, spin-polarised): 13 min (320 k-points) and 42 min (728 k-points) on 16 vCPUs (Intel Xeon).", "Our DFT code, r²SCAN single point (24 atoms, 320 k-points, spin-polarised): 19 min on 16 vCPUs (Intel Xeon).", "Together these used 20 vCPU-hours."]}}